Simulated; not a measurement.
{"formula": "Ni2PdPtGe2", "space_group": "P4mm", "property": "relaxed structure and formation energy", "method": {"name": "r²SCAN", "program": "our DFT code", "known_error": "On alloys and other crystals with few anions or none in our tests, it missed measured formation enthalpies by 0.05 eV per atom and volumes by 1.5% on average. Its competing phases and elements may have used one too. Put on one zero, their energies agreed within 0.13 meV per atom in nine of ten, but about one magnetic run in fifty ended in another state."}, "notes": ["A learned potential took the relaxation's first steps, and DFT finished it. No distortion of lower symmetry was looked for, except any that an order of spins or orbitals brings, so the crystal may be unstable against one.", "The values with spin–orbit coupling rest on a further run, with no atom moved. All the others leave it out. In our tests on six compounds, our DFT code and VASP differed by 0.01 eV per atom on average in the coupling's effect on the formation energy.", "The hull is built from a list of measured and predicted phases of these elements, in the same method. Most of those were relaxed by a learned potential and then loosely by DFT, which in a few left the potential's cell as it was.", "In our tests the cohesive energies of 22 transition metals missed by 0.4 eV per atom on average, and a compound carries its elements' errors in proportion.", "The states at the Fermi level are averaged over about 0.1 eV.", "A label such as Ge1 counts that element's sites, in the structure's order.", "Our list of phases has no other structure of this formula, so none was compared."], "values": {"formation_energy_eV_per_atom": -0.41, "energy_above_hull_meV_per_atom": 0, "cohesive_energy_eV_per_atom": 4.88, "band_gap_eV": 0.0, "states_at_fermi_level_per_eV_per_atom": 0.17, "unenhanced_sommerfeld_coefficient_mJ_per_K2_per_mol_of_atoms": 0.4, "density_g_per_cm3": 11.54, "volume_Å3_per_atom": 13.53, "magnetic_order": "none", "formation_energy_with_spin_orbit_eV_per_atom": -0.397, "band_gap_with_spin_orbit_eV": 0.0, "states_at_fermi_level_with_spin_orbit_per_eV_per_atom": 0.18, "dimensions_of_bonding": 3, "is_polar": true, "nearest_neighbours_Å": {"Ni–Ge": 2.36, "Pd–Ge": 2.43, "Pt–Ge": 2.45}, "neighbours": {"Ni": "4 Ge (2 at 2.36 and 2 at 2.37 Å), 4 Ni at 2.56 Å, 2 Pt at 2.86 Å and 2 Pd at 2.86 Å [cuboctahedron]", "Pd": "5 Ge (1 at 2.43 and 4 at 2.66 Å), 4 Ni at 2.86 Å and 4 Pt at 3.11 Å", "Pt": "5 Ge (1 at 2.45 and 4 at 2.65 Å), 4 Ni at 2.86 Å and 4 Pd at 3.11 Å", "Ge1": "4 Ni at 2.37 Å, 1 Pd at 2.43 Å and 4 Pt at 2.65 Å", "Ge2": "4 Ni at 2.36 Å, 1 Pt at 2.45 Å and 4 Pd at 2.66 Å"}, "shortest_distances_of_other_pairs_Å": {"Pd–Pd": 3.63, "Pt–Pt": 3.63, "Ge–Ge": 3.63}, "lowest_mixture_of_other_formulas": [{"formula": "NiPdGe", "space_group": "P4/nmm", "share_of_atoms": 0.5, "formation_energy_eV_per_atom": -0.437, "structure_is_from": "the Materials Project"}, {"formula": "NiPtGe", "space_group": "P4/nmm", "share_of_atoms": 0.5, "formation_energy_eV_per_atom": -0.371, "structure_is_by_analogy": true}], "energy_above_that_mixture_meV_per_atom": -7}, "structure": {"cell": {"a": 3.625, "c": 6.176}, "sites": [["Ni", "2c", 0.5, 0, 0], ["Pd", "1a", 0, 0, 0.3591], ["Pt", "1b", 0.5, 0.5, 0.6428], ["Ge", "1a", 0, 0, 0.7533], ["Ge", "1b", 0.5, 0.5, 0.2452]], "relaxed_in": "r²SCAN", "before_relaxation": {"source": "a calculated one from the Open Quantum Materials Database", "space_group": "P4mm", "cell": {"a": 3.654, "c": 6.258}, "sites": [["Ni", "2c", 0.5, 0, 0], ["Pd", "1a", 0, 0, 0.3581], ["Pt", "1b", 0.5, 0.5, 0.6422], ["Ge", "1a", 0, 0, 0.7516], ["Ge", "1b", 0.5, 0.5, 0.2466]]}}, "notes_on_the_results": {"notes": ["The formation energy is relative to ferromagnetic fcc Ni, fcc Pd (ferromagnetic in r²SCAN, unlike the real metal; the moments lower it by about 10 meV per atom), fcc Pt and diamond Ge.", "The relaxed crystal is itself among the listed phases, one from OQMD.", "No lower state came from starting with parallel spins."]}, "run_times": {"relaxation_and_ground_state": ["The learned potential PET-OMat, first guess at the structure, which DFT may not use (6 atoms): 9 s on 4 vCPUs (AMD EPYC).", "Our DFT code, r²SCAN single point, 5 runs (6 atoms): from 10 s (384 k-points, light settings) to 20 s (1,152 k-points) on 4 vCPUs (AMD EPYC), summing to 72 s.", "Our DFT code, r²SCAN relaxation (6 atoms, 486 k-points, 5 steps): 19 s on 4 vCPUs (AMD EPYC).", "Our DFT code, r²SCAN relaxation (6 atoms, 1,152 k-points, 4 steps): 16 s on 16 vCPUs (AMD EPYC).", "Our DFT code, r²SCAN single point with band energies (6 atoms, 512 k-points, bands at 260 k-points): 31 s on 4 vCPUs (AMD EPYC).", "Our DFT code, r²SCAN single point with density of states (6 atoms, 216 k-points, 1,728-point k-mesh for the density of states): 15 s on 4 vCPUs (AMD EPYC).", "Our DFT code, r²SCAN+SOC single point with density of states (6 atoms, 216 k-points, 1,728-point k-mesh for the density of states): 26 s on 16 vCPUs (AMD EPYC).", "Together these used 21 vCPU-minutes."]}}